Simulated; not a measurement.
{"material": "amorphous SiO₂/largely crystalline HfO₂ with an oxide layer of Bi, at 10.9×10¹⁴ cations/cm²", "family": "thinner and thicker dipole layers between amorphous silica and largely crystalline hafnia", "design": {"dopant": "Bi", "codopant": null, "share": 50, "cations": 12}, "added_cations_1e14_per_cm2": {"Bi": 10.88}, "method": "Learned potentials made this structure. NEP89 quenched the two films, and PET-MAD relaxed them, and then, with every mass set to 25 u, melted the middle of the stack at 5000 K, held it at 3200 K for 4.5 ps, cooled it to 1400 K in 9 ps and then to 100 K, and relaxed it. r²SCAN at 500 eV (PAW, Γ point, dipole correction) then relaxed it for up to 12 steps, towards 0.12 eV/Å. Atoms tagged 0 stayed where the potentials put them, and those tagged 2 moved as one body. The undoped stacks' and crystalline oxides' values were calculated beforehand in the DFT code, with the same PAW files. A threshold shift is the vacuum step of a blank, which is the same stack with a layer of HfO₂, less this stack's. The blank's layer has as many cations as this one. What HSE06 adds to the blank is taken from a blank with eight. No cell was tested for whether bonds still join the silica to the hafnia.", "check_against_measurements": "At this dose the method failed its check. With La, Al and Y, mean shifts from the blank were 0.37 V off, where predicting no shift gives 0.29, though the three came out in the measured order. From the stack with no layer, which wasn't the check's zero, they were 0.20 V off. The measured values were interpolated or scaled from other doses, and the other elements and quantities are unchecked at this one. No measured shift was compared for Bi.", "limits": "There is no silicon channel, gate metal or fixed charge, and the layer was put at the interface by hand. The potentials have no explicit long-range electrostatics. PET-MAD's energies favour large dipoles more than r²SCAN's do, so it probably exaggerates differences between layers. The slab's free faces can set its gap. The melt's height is fixed by an assumed volume for each oxide, which the added thickness mostly repeats.", "note": "This is one small glass. Its step scatters from glass to glass by 0.6 to 1.2 V, depending on the layer, so only the mean of many is a prediction. A state's shares are as the DFT code divides it among the atoms, and another division would give other shares.", "zero_of_the_shifts": "The blank only adds HfO₂ to HfO₂, which should shift nothing, yet its vacuum step lies 0.41 ± 0.05 V from that of the stack with no layer, for an unknown cause. So the zero of these shifts is unsure by about that much, and those from the blank were mostly more negative than the measured ones.", "threshold_shift_of_all_cells_V": {"mean": -0.987, "standard_error": 0.062, "cells": 127, "mean_from_the_stack_with_no_layer": -0.577}, "r2SCAN": {"vacuum_step_hafnia_less_silica_eV": -1.647, "slab_gap_eV": 3.51, "highest_filled_state_shares": {"O": 0.88, "Si": 0.0, "Hf": 0.02, "Bi": 0.1}, "lowest_empty_state_shares": {"O": 0.44, "Si": 0.02, "Hf": 0.04, "Bi": 0.51}, "threshold_shift_V": -0.676, "largest_force_left_eV_per_angstrom": 0.084, "dopants": {"Bi": {"effective_coordination_number": 3.74, "oxygen_bond_angstrom": 2.202, "share_of_its_oxygens_on_Si": 0.36, "share_of_its_oxygens_on_Hf": 0.69}}, "Si_O_Si_bridges": 39, "oxygens_on_one_Si": 18, "O_O_bonds": 0}, "structure_from_the_learned_potentials": {"cell_angstrom": [10.5, 10.5, 31.0], "elements": "O O O O O Si Si O Si Si Si Si O O O O O O Si O O O Si O Si Si O Si Si O O O O O O Si O O O O Si O O O O Si Si Si O O O Si Si Si O O O O O O O Si O O O Si O O Si Si O O Hf Hf O Hf Hf O Hf O O O O O Hf O O O O Hf O O Hf Hf Hf Hf Hf O Hf O O Hf Hf O O O O O O O O Hf O O Hf O Hf O O O O O Hf O O Hf O O O O O Hf O O O O Hf O Hf O O O Hf O O O O Bi Bi Bi O O Bi O O O O O Bi O O Bi O Bi O Bi Bi Bi O O Bi O Bi O", "tags": "111000101010110100111100010011000101110011101011010100111101110001110000212121122211121111122121111122212111222222222221211111122122211121121222111111111111111111111111111111", "positions_angstrom": [[7.244, 0.759, 9.526], [1.099, 7.933, 9.512], [7.306, 5.852, 17.464], [3.056, 2.138, 5.182], [9.836, 2.84, 7.475], [6.588, 8.017, 8.431], [7.214, 4.643, 18.532], [6.633, 6.939, 7.227], [2.692, 8.199, 9.201], [5.746, 5.693, 6.739], [1.416, 4.805, 11.863], [9.728, 3.36, 5.92], [9.17, 9.849, 10.45], [4.09, 2.16, 13.503], [7.892, 8.933, 8.277], [2.905, 1.131, 11.226], [4.562, 0.267, 6.349], [6.863, 2.815, 7.415], [7.816, 6.753, 10.773], [1.607, 3.366, 11.195], [7.498, 2.56, 11.534], [6.559, 7.296, 9.877], [1.737, 2.535, 6.016], [1.404, 1.349, 7.092], [3.181, 6.99, 6.595], [0.172, 6.582, 9.659], [0.522, 5.616, 8.424], [4.098, 9.515, 7.216], [8.502, 9.805, 17.443], [4.748, 7.075, 12.823], [2.936, 9.624, 8.367], [5.341, 8.984, 8.105], [10.031, 4.957, 6.046], [0.433, 1.053, 12.057], [1.696, 6.51, 6.194], [1.408, 1.763, 10.996], [3.445, 7.993, 10.624], [6.159, 4.342, 13.089], [3.284, 7.019, 8.229], [5.412, 4.876, 8.101], [4.058, 0.987, 12.38], [0.735, 1.611, 9.529], [0.886, 4.562, 13.375], [1.871, 3.975, 6.784], [8.77, 4.147, 13.255], [6.883, 3.196, 5.82], [7.501, 4.032, 12.235], [10.077, 3.987, 14.223], [3.531, 8.483, 6.093], [10.288, 2.442, 14.639], [0.426, 2.668, 5.06], [3.356, 7.173, 12.026], [5.512, 3.273, 8.215], [0.095, 1.511, 8.047], [9.12, 6.954, 9.806], [6.73, 2.473, 19.859], [0.459, 5.789, 11.04], [7.641, 5.156, 11.067], [6.562, 4.777, 5.69], [5.503, 0.891, 11.584], [8.98, 10.326, 13.842], [8.451, 10.233, 9.076], [9.449, 0.382, 7.949], [4.343, 6.039, 6.015], [8.344, 2.953, 5.212], [6.477, 1.714, 10.577], [5.568, 2.774, 9.74], [3.995, 10.108, 13.226], [0.892, 5.282, 6.885], [4.426, 1.811, 5.973], [4.299, 2.592, 7.396], [5.72, 2.302, 5.125], [7.441, 1.801, 25.51], [0.443, 2.756, 21.72], [2.188, 0.658, 25.93], [0.261, 8.526, 21.697], [3.94, 1.808, 25.51], [8.068, 0.364, 16.226], [9.751, 5.634, 20.373], [2.185, 5.911, 25.938], [0.437, 3.061, 23.931], [9.188, 8.351, 25.879], [10.359, 1.601, 17.238], [8.922, 1.996, 21.318], [2.596, 5.23, 20.716], [5.692, 0.657, 25.933], [5.641, 9.468, 22.35], [5.972, 1.823, 22.231], [2.118, 1.515, 21.773], [7.3, 3.365, 21.663], [0.969, 6.675, 20.937], [0.435, 5.586, 24.123], [3.936, 7.061, 25.507], [2.242, 0.561, 19.738], [9.188, 9.719, 24.401], [4.913, 2.459, 18.986], [4.178, 5.65, 17.079], [5.598, 4.32, 18.26], [9.341, 1.919, 18.868], [0.617, 4.148, 20.238], [9.186, 5.909, 25.94], [0.437, 1.804, 25.51], [5.689, 9.722, 24.405], [2.125, 4.076, 22.332], [5.688, 5.913, 25.937], [2.153, 9.252, 22.27], [2.324, 10.217, 17.788], [3.788, 6.597, 21.457], [7.44, 0.336, 24.112], [5.687, 3.099, 25.885], [9.189, 3.096, 25.893], [2.187, 9.725, 24.401], [2.184, 8.352, 25.873], [0.437, 8.312, 23.92], [7.438, 7.058, 25.51], [0.437, 0.339, 24.115], [9.187, 4.468, 24.418], [7.447, 3.059, 23.931], [5.684, 8.354, 25.879], [5.111, 5.654, 15.327], [3.938, 8.313, 23.921], [8.483, 3.647, 18.282], [10.194, 0.61, 15.469], [7.572, 5.137, 20.114], [9.243, 9.752, 22.284], [3.97, 2.323, 21.982], [7.564, 8.503, 17.622], [7.442, 8.308, 23.923], [3.937, 5.585, 24.124], [3.292, 3.757, 16.206], [3.941, 0.339, 24.117], [5.688, 4.473, 24.415], [2.19, 3.099, 25.885], [10.079, 6.207, 18.386], [9.197, 4.422, 22.145], [5.904, 4.606, 22.334], [0.436, 7.06, 25.507], [9.963, 9.339, 16.901], [3.97, 8.509, 21.676], [9.186, 0.652, 25.931], [2.798, 5.335, 18.719], [7.44, 5.585, 24.123], [2.185, 4.472, 24.414], [3.94, 3.061, 23.928], [8.392, 0.165, 18.827], [5.898, 8.006, 20.265], [2.787, 2.168, 18.484], [1.261, 4.586, 17.183], [8.956, 6.788, 16.676], [4.121, 4.308, 13.896], [2.291, 6.215, 16.345], [9.0, 7.279, 21.29], [6.936, 0.194, 14.385], [4.382, 7.553, 17.589], [1.264, 10.166, 14.717], [0.481, 1.604, 19.942], [3.992, 3.635, 20.516], [2.87, 5.585, 11.855], [7.356, 0.194, 21.41], [9.991, 4.93, 15.556], [5.073, 1.398, 17.272], [6.583, 6.886, 13.876], [4.228, 0.995, 20.33], [3.131, 1.538, 16.488], [6.351, 8.798, 14.773], [10.224, 9.596, 12.201], [1.806, 8.265, 18.388], [2.955, 8.926, 14.591], [3.352, 9.051, 19.811], [2.208, 7.879, 12.954], [6.906, 6.883, 21.823], [0.743, 9.396, 19.949], [5.473, 9.035, 18.497], [7.895, 7.549, 12.175]]}, "structure_after_r2SCAN": {"cell_angstrom": [10.5, 10.5, 31.0], "elements": "O O O O O Si Si O Si Si Si Si O O O O O O Si O O O Si O Si Si O Si Si O O O O O O Si O O O O Si O O O O Si Si Si O O O Si Si Si O O O O O O O Si O O O Si O O Si Si O O Hf Hf O Hf Hf O Hf O O O O O Hf O O O O Hf O O Hf Hf Hf Hf Hf O Hf O O Hf Hf O O O O O O O O Hf O O Hf O Hf O O O O O Hf O O Hf O O O O O Hf O O O O Hf O Hf O O O Hf O O O O Bi Bi Bi O O Bi O O O O O Bi O O Bi O Bi O Bi Bi Bi O O Bi O Bi O", "tags": "111000101010110100111100010011000101110011101011010100111101110001110000212121122211121111122121111122212111222222222221211111122122211121121222111111111111111111111111111111", "positions_angstrom": [[7.228, 0.759, 9.47], [1.115, 7.95, 9.504], [7.632, 5.894, 17.132], [3.056, 2.138, 5.182], [9.836, 2.84, 7.475], [6.588, 8.017, 8.431], [7.534, 4.701, 18.206], [6.633, 6.939, 7.227], [2.701, 8.212, 9.184], [5.746, 5.693, 6.739], [1.487, 4.873, 11.749], [9.728, 3.36, 5.92], [9.164, 9.911, 10.447], [4.205, 2.164, 13.487], [7.892, 8.933, 8.277], [3.018, 1.304, 11.126], [4.562, 0.267, 6.349], [6.863, 2.815, 7.415], [7.851, 6.764, 10.713], [1.572, 3.429, 11.079], [7.615, 2.566, 11.442], [6.553, 7.289, 9.87], [1.737, 2.535, 6.016], [1.404, 1.349, 7.092], [3.181, 6.99, 6.595], [0.173, 6.613, 9.63], [0.522, 5.616, 8.424], [4.098, 9.515, 7.216], [8.683, 9.81, 17.253], [4.81, 7.082, 12.726], [2.936, 9.624, 8.367], [5.341, 8.984, 8.105], [10.031, 4.957, 6.046], [0.578, 1.043, 12.026], [1.696, 6.51, 6.194], [1.472, 1.814, 10.939], [3.496, 8.087, 10.582], [6.35, 4.328, 13.045], [3.284, 7.019, 8.229], [5.412, 4.876, 8.101], [4.114, 1.035, 12.307], [0.746, 1.599, 9.513], [1.075, 4.628, 13.296], [1.871, 3.975, 6.784], [8.964, 4.167, 13.089], [6.883, 3.196, 5.82], [7.648, 4.045, 12.134], [10.245, 4.029, 14.078], [3.531, 8.483, 6.093], [10.485, 2.5, 14.508], [0.426, 2.668, 5.06], [3.413, 7.197, 11.933], [5.512, 3.273, 8.215], [0.095, 1.511, 8.047], [9.13, 7.011, 9.733], [7.092, 2.425, 19.499], [0.443, 5.853, 11.032], [7.732, 5.161, 10.962], [6.562, 4.777, 5.69], [5.595, 0.92, 11.588], [9.005, 10.423, 13.73], [8.447, 10.238, 9.06], [9.449, 0.382, 7.949], [4.343, 6.039, 6.015], [8.344, 2.953, 5.212], [6.535, 1.736, 10.541], [5.589, 2.795, 9.747], [3.913, 10.134, 13.068], [0.892, 5.282, 6.885], [4.426, 1.811, 5.973], [4.299, 2.592, 7.396], [5.72, 2.302, 5.125], [7.772, 1.793, 25.19], [0.767, 2.762, 21.397], [2.52, 0.649, 25.609], [0.594, 8.54, 21.388], [4.272, 1.8, 25.189], [8.22, 0.461, 16.138], [10.083, 5.647, 20.076], [2.517, 5.903, 25.617], [0.769, 3.053, 23.611], [9.52, 8.343, 25.559], [10.545, 1.564, 17.07], [9.236, 2.006, 20.997], [2.928, 5.228, 20.429], [6.024, 0.649, 25.613], [5.938, 9.51, 22.034], [6.286, 1.845, 21.894], [2.437, 1.516, 21.427], [7.61, 3.357, 21.343], [1.297, 6.694, 20.645], [0.767, 5.578, 23.802], [4.267, 7.053, 25.187], [2.519, 0.614, 19.396], [9.52, 9.71, 24.08], [5.239, 2.46, 18.643], [4.417, 5.663, 16.858], [5.92, 4.347, 17.965], [9.507, 1.915, 18.683], [0.97, 4.182, 19.945], [9.517, 5.901, 25.62], [0.769, 1.796, 25.19], [6.021, 9.714, 24.084], [2.486, 4.05, 22.016], [6.019, 5.905, 25.616], [2.478, 9.253, 21.968], [2.64, 10.206, 17.465], [4.129, 6.609, 21.125], [7.772, 0.328, 23.792], [6.019, 3.091, 25.564], [9.52, 3.088, 25.572], [2.519, 9.717, 24.081], [2.516, 8.344, 25.553], [0.769, 8.304, 23.6], [7.77, 7.05, 25.189], [0.769, 0.331, 23.794], [9.519, 4.46, 24.098], [7.779, 3.051, 23.611], [6.016, 8.345, 25.559], [5.276, 5.714, 15.1], [4.27, 8.305, 23.601], [8.807, 3.701, 18.01], [10.312, 0.659, 15.299], [7.865, 5.188, 19.796], [9.579, 9.763, 21.968], [4.284, 2.335, 21.653], [7.712, 8.53, 17.316], [7.774, 8.3, 23.603], [4.268, 5.577, 23.804], [3.561, 3.788, 15.918], [4.273, 0.331, 23.797], [6.02, 4.465, 24.094], [2.521, 3.09, 25.564], [10.414, 6.207, 18.092], [9.524, 4.42, 21.818], [6.236, 4.61, 22.009], [0.768, 7.052, 25.186], [10.117, 9.342, 16.67], [4.288, 8.521, 21.373], [9.518, 0.644, 25.61], [3.059, 5.295, 18.444], [7.771, 5.577, 23.803], [2.517, 4.464, 24.093], [4.271, 3.053, 23.607], [8.633, 0.095, 18.683], [6.203, 8.091, 19.938], [3.108, 2.2, 18.158], [1.48, 4.591, 16.973], [9.303, 6.837, 16.379], [4.29, 4.374, 13.678], [2.507, 6.222, 16.124], [9.309, 7.285, 20.971], [6.99, 0.432, 14.344], [4.61, 7.556, 17.359], [1.285, 10.124, 14.5], [0.766, 1.655, 19.623], [4.346, 3.649, 20.188], [2.941, 5.631, 11.628], [7.666, 0.156, 21.116], [10.131, 4.965, 15.407], [5.37, 1.473, 16.86], [6.635, 7.114, 13.832], [4.549, 1.02, 19.982], [3.402, 1.607, 16.122], [6.237, 9.061, 14.625], [10.274, 9.62, 12.155], [2.136, 8.266, 18.135], [2.995, 8.928, 14.482], [3.643, 9.087, 19.529], [2.247, 7.813, 12.892], [7.2, 6.875, 21.448], [1.051, 9.437, 19.652], [5.697, 9.102, 18.175], [7.953, 7.567, 12.106]]}, "run_times": ["melt and quench of 2 cells with the learned potential PET-MAD, 64 runs (174 atoms): 2,103 to 5,799 s each on 4 vCPUs (AMD EPYC, Intel Xeon).", "r²SCAN relaxation, 127 runs (174 atoms): 125 to 728 s each on 16 vCPUs (AMD EPYC, Intel Xeon).", "HSE06 single point, 4 runs (174 atoms): 515 to 901 s each on 16 vCPUs (AMD EPYC)."]}